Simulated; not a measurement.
{"material": "amorphous Sr₀.₉Ta₀.₁O₁.₁₅ on 4H-SiC", "family": "amorphous insulators on GaN and silicon carbide", "design": {"channel": "4H-SiC", "host": "Sr", "guest": "Ta", "share": 0.1, "nitrogen": 0}, "what": "one cell of amorphous Sr₀.₉Ta₀.₁O₁.₁₅", "formula": "Sr41Ta4O51", "method": "Quenched from the melt with the learned potential PET-MAD, which also gave the vibrations, and relaxed with its cell in r²SCAN (our DFT code). The gap with vibrations is from one snapshot, so its difference from the gap at rest is noisy. A gap is at Γ. It passes over one filled level for every 20 anions, and up to as many empty ones that are spread over fewer than ten atoms. The optical permittivity is from r²SCAN in VASP.", "check_against_measurements": {"summary": "Barriers for holes were compared with 18 photoemission values from three groups, mostly of simple oxides on GaN. A change of insulator within one group's values was 0.63 eV off, against 1.03 eV for predicting no change, but among the metal oxides alone it was hardly better than predicting no change. Barriers for electrons failed the same check (1.6 eV off, no better than no change), and oxynitrides, the interface's own dipole and the other properties are unchecked.", "properties": {"barrier for holes": {"bar": "missed, with an error in a change of 0.63 eV, where 0.5 was allowed and predicting no change gives 1.03", "least_change_taken_as_resolved": "0.65 eV"}}, "failed": {"barrier for electrons": "an error in a change of 1.63 eV, against a bar of 0.50 and 1.60 for predicting no change"}}, "known_limit": "Against 12 measured cases on GaN and SiC, ten of this method's conduction edges were within about 0.8 eV, as often high as low. MgO's was about 3 eV too low, and that of an oxide of Al and Ti 1.5 eV too high. So a change in the barrier for electrons between insulators was no better than predicting none.", "caveats": ["By our own rule, a cell is partly crystallised if its cations' strongest Bragg peak is over half a perfect crystal's. Glassy ones have 0.15 to 0.4 of it, and some lie between.", "The hybrid's gaps of these glasses can miss those of real films by about 2 eV either way. Silica's is 9.9 eV against a measured 8.9 (Afanas'ev and Stesmans, 2000), and MgO's barriers on GaN are 2.3 eV for holes and 0.1 for electrons, against a measured 1.2 and 2.8 (Supardan and colleagues, 2019)."], "quench_ps": 13.8, "partly_crystallised": true, "gap_ev": {"r2scan": 2.416, "hse06": 3.342, "dielectric_dependent_pbe0": 4.549, "dielectric_dependent_pbe0_with_vibrations": 4.389}, "cations": {"Sr": {"anions_around": 5.537, "median_bond_angstrom": 2.528}, "Ta": {"anions_around": 5.25, "median_bond_angstrom": 1.97}}, "largest_force_left_ev_angstrom": 0.039, "structure_from_learned_potential": {"lattice_angstrom": [[12.451, 0.0, 0.0], [0.0, 12.451, 0.0], [0.0, 0.0, 12.451]], "sites_fractional": [["Sr", 0.5267, 0.1427, 0.5206], ["O", 0.7235, 0.6844, 0.0577], ["O", 0.1971, 0.9016, 0.4691], ["Sr", 0.3306, 0.5829, 0.1739], ["Sr", 0.0433, 0.2, 0.797], ["Sr", 0.3709, 0.8352, 0.3929], ["Sr", 0.4057, 0.7506, 0.886], ["Sr", 0.7853, 0.9997, 0.5877], ["O", 0.9979, 0.9131, 0.2428], ["O", 0.4949, 0.3959, 0.8577], ["O", 0.2042, 0.0338, 0.1465], ["Sr", 0.57, 0.7933, 0.1055], ["O", 0.706, 0.9435, 0.1588], ["Sr", 0.2353, 0.2132, 0.0354], ["O", 0.3379, 0.9202, 0.7578], ["Sr", 0.0752, 0.0253, 0.5768], ["Sr", 0.1371, 0.7014, 0.9086], ["O", 0.8555, 0.1311, 0.1807], ["Sr", 0.4959, 0.0319, 0.824], ["Sr", 0.0179, 0.0654, 0.0901], ["O", 0.4148, 0.1733, 0.1767], ["O", 0.0536, 0.1404, 0.4078], ["Sr", 0.8488, 0.3276, 0.0833], ["O", 0.0197, 0.5764, 0.8213], ["Sr", 0.8627, 0.7998, 0.1636], ["Sr", 0.6061, 0.5525, 0.9587], ["Ta", 0.579, 0.3398, 0.7462], ["O", 0.2509, 0.2564, 0.3125], ["Sr", 0.31, 0.2677, 0.7318], ["Sr", 0.1495, 0.8408, 0.1456], ["Sr", 0.7129, 0.2787, 0.3256], ["O", 0.25, 0.8678, 0.9651], ["Sr", 0.05, 0.7859, 0.3967], ["O", 0.1078, 0.6623, 0.5631], ["Sr", 0.3829, 0.9942, 0.0789], ["Sr", 0.8754, 0.6487, 0.9335], ["O", 0.3824, 0.676, 0.5155], ["Sr", 0.758, 0.5401, 0.1956], ["O", 0.996, 0.7921, 0.0176], ["O", 0.9305, 0.8945, 0.5168], ["Sr", 0.8987, 0.0343, 0.3513], ["O", 0.8432, 0.7864, 0.7942], ["O", 0.4189, 0.0269, 0.4267], ["O", 0.0804, 0.4413, 0.3847], ["O", 0.4509, 0.6328, 0.0362], ["Sr", 0.15, 0.5221, 0.6936], ["Sr", 0.9482, 0.9289, 0.8653], ["Ta", 0.7367, 0.0743, 0.0924], ["O", 0.2075, 0.3409, 0.8717], ["O", 0.3675, 0.37, 0.1151], ["Sr", 0.1702, 0.2969, 0.4921], ["Ta", 0.3814, 0.3067, 0.2602], ["Sr", 0.5462, 0.2747, 0.0476], ["O", 0.6993, 0.103, 0.4375], ["Sr", 0.5462, 0.0451, 0.2857], ["Sr", 0.0503, 0.5603, 0.2038], ["O", 0.9156, 0.077, 0.7193], ["O", 0.5125, 0.2091, 0.7119], ["O", 0.371, 0.4551, 0.3172], ["O", 0.1044, 0.0537, 0.9015], ["O", 0.5194, 0.8894, 0.9501], ["O", 0.1213, 0.8783, 0.7647], ["O", 0.3192, 0.0869, 0.8987], ["O", 0.8465, 0.0539, 0.9799], ["O", 0.0483, 0.264, 0.0684], ["Sr", 0.4357, 0.5742, 0.6706], ["O", 0.6525, 0.991, 0.7215], ["Sr", 0.6598, 0.8172, 0.8126], ["Sr", 0.2346, 0.563, 0.4366], ["Sr", 0.8898, 0.4991, 0.4132], ["O", 0.6518, 0.173, 0.1746], ["Sr", 0.9641, 0.7529, 0.6555], ["O", 0.7158, 0.3176, 0.7953], ["O", 0.8744, 0.3737, 0.2671], ["O", 0.9097, 0.654, 0.2946], ["Sr", 0.3309, 0.4824, 0.9377], ["O", 0.5009, 0.2812, 0.3584], ["O", 0.6372, 0.114, 0.9742], ["Sr", 0.2521, 0.7922, 0.6249], ["O", 0.6709, 0.4096, 0.0788], ["O", 0.4451, 0.8838, 0.2219], ["O", 0.1844, 0.564, 0.0441], ["Sr", 0.5239, 0.4695, 0.4372], ["O", 0.2834, 0.625, 0.7891], ["O", 0.5681, 0.4247, 0.6256], ["Sr", 0.7545, 0.126, 0.8193], ["O", 0.1982, 0.6928, 0.2779], ["O", 0.6963, 0.4732, 0.3764], ["Sr", 0.0425, 0.2836, 0.2711], ["O", 0.5527, 0.6596, 0.7986], ["O", 0.918, 0.5072, 0.0647], ["Sr", 0.0628, 0.4381, 0.9613], ["O", 0.2871, 0.4164, 0.5994], ["Ta", 0.2262, 0.9653, 0.8543], ["Sr", 0.232, 0.0571, 0.3398], ["O", 0.1596, 0.1867, 0.654]]}, "structure_after_r2scan": {"lattice_angstrom": [[12.558, -0.361, -0.817], [-0.361, 12.176, 0.604], [-0.817, 0.604, 12.196]], "sites_fractional": [["Sr", 0.5467, 0.1209, 0.5265], ["O", 0.7259, 0.6833, 0.0339], ["O", 0.1893, 0.9051, 0.4754], ["Sr", 0.3419, 0.6204, 0.1856], ["Sr", 0.0544, 0.2054, 0.797], ["Sr", 0.346, 0.8258, 0.3862], ["Sr", 0.4128, 0.7812, 0.8986], ["Sr", 0.7882, 0.9716, 0.6009], ["O", 0.9954, 0.9216, 0.2292], ["O", 0.4919, 0.399, 0.8514], ["O", 0.2123, 0.0331, 0.16], ["Sr", 0.5889, 0.7701, 0.1314], ["O", 0.7223, 0.9129, 0.1936], ["Sr", 0.2261, 0.2052, 0.0484], ["O", 0.3484, 0.9494, 0.7722], ["Sr", 0.0739, 0.0101, 0.574], ["Sr", 0.1406, 0.7206, 0.8983], ["O", 0.8178, 0.1202, 0.1426], ["Sr", 0.5071, 0.058, 0.8289], ["Sr", 0.9854, 0.0619, 0.076], ["O", 0.3976, 0.1879, 0.193], ["O", 0.059, 0.1419, 0.4098], ["Sr", 0.8116, 0.3127, 0.0486], ["O", 0.0091, 0.5955, 0.8016], ["Sr", 0.8647, 0.8007, 0.1361], ["Sr", 0.5903, 0.5524, 0.9693], ["Ta", 0.5898, 0.3614, 0.757], ["O", 0.2556, 0.2666, 0.3178], ["Sr", 0.3203, 0.2809, 0.7603], ["Sr", 0.146, 0.8542, 0.132], ["Sr", 0.7015, 0.2739, 0.3081], ["O", 0.2651, 0.8869, 0.9689], ["Sr", 0.0445, 0.7818, 0.3903], ["O", 0.0489, 0.617, 0.5352], ["Sr", 0.3919, 0.998, 0.1097], ["Sr", 0.867, 0.6436, 0.9123], ["O", 0.3534, 0.6928, 0.5377], ["Sr", 0.7787, 0.5214, 0.1897], ["O", 0.9972, 0.7784, 0.0038], ["O", 0.9231, 0.8863, 0.5063], ["Sr", 0.8826, 0.0201, 0.3343], ["O", 0.8301, 0.8023, 0.7536], ["O", 0.4343, 0.0033, 0.4183], ["O", 0.0935, 0.4345, 0.3607], ["O", 0.4558, 0.6381, 0.0431], ["Sr", 0.1467, 0.5268, 0.6981], ["Sr", 0.9582, 0.9243, 0.849], ["Ta", 0.6973, 0.0341, 0.0705], ["O", 0.19, 0.3597, 0.8564], ["O", 0.3707, 0.389, 0.1192], ["Sr", 0.1799, 0.2924, 0.4828], ["Ta", 0.3862, 0.3191, 0.2683], ["Sr", 0.5171, 0.2556, 0.0494], ["O", 0.7073, 0.0827, 0.4338], ["Sr", 0.5845, 0.9714, 0.3185], ["Sr", 0.0578, 0.574, 0.1863], ["O", 0.9111, 0.088, 0.7201], ["O", 0.5264, 0.2339, 0.7], ["O", 0.385, 0.4697, 0.3284], ["O", 0.1126, 0.0544, 0.9186], ["O", 0.5774, 0.9253, 0.9873], ["O", 0.1295, 0.8969, 0.7626], ["O", 0.3424, 0.1158, 0.9185], ["O", 0.8063, 0.9861, 0.9696], ["O", 0.0295, 0.2544, 0.042], ["Sr", 0.4341, 0.5885, 0.689], ["O", 0.6424, 0.014, 0.7109], ["Sr", 0.6772, 0.8386, 0.845], ["Sr", 0.2386, 0.5573, 0.4397], ["Sr", 0.9258, 0.4904, 0.4154], ["O", 0.5876, 0.0854, 0.1501], ["Sr", 0.9268, 0.7118, 0.6329], ["O", 0.7308, 0.3465, 0.8187], ["O", 0.867, 0.3489, 0.2573], ["O", 0.9225, 0.6477, 0.2737], ["Sr", 0.3216, 0.4998, 0.9525], ["O", 0.5138, 0.29, 0.3734], ["O", 0.6506, 0.1544, 0.9544], ["Sr", 0.2701, 0.8175, 0.6421], ["O", 0.6528, 0.3845, 0.1009], ["O", 0.4493, 0.8245, 0.2282], ["O", 0.1862, 0.5715, 0.0433], ["Sr", 0.5615, 0.4694, 0.4409], ["O", 0.2818, 0.6512, 0.7936], ["O", 0.5802, 0.4717, 0.6432], ["Sr", 0.7622, 0.1391, 0.8077], ["O", 0.1992, 0.7059, 0.2791], ["O", 0.7244, 0.4652, 0.3782], ["Sr", 0.0322, 0.283, 0.2511], ["O", 0.543, 0.6932, 0.8165], ["O", 0.9119, 0.4942, 0.047], ["Sr", 0.0516, 0.4418, 0.9532], ["O", 0.268, 0.4197, 0.6116], ["Ta", 0.2324, 0.0017, 0.844], ["Sr", 0.2396, 0.0641, 0.3478], ["O", 0.1928, 0.1266, 0.7171]]}, "run_times": ["r²SCAN and HSE06 on the channel's crystal in our DFT code (8 atoms): 8 s on 16 vCPUs (Intel Xeon).", "melt, quench and vibrations of the glass with PET-MAD, 6 runs (96 atoms): 1,428 to 1,767 s each on 4 vCPUs (AMD EPYC).", "r²SCAN relaxation of the glass in our DFT code, 6 runs (96 atoms): 435 to 819 s each on 16 vCPUs (Intel Xeon).", "levels of the glass in our DFT code, once with HSE06 and twice with dielectric-dependent PBE0, 6 runs (96 atoms): 365 to 717 s each on 16 vCPUs (Intel Xeon).", "melt and quench of the insulator on the channel with PET-MAD, 10 runs (272 atoms): 841 to 1,869 s each on 16 vCPUs (AMD EPYC, Intel Xeon).", "r²SCAN relaxation of the stack in our DFT code, 10 runs (368 atoms): 264 to 881 s each on 16 vCPUs (Intel Xeon)."]}